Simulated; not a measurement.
{"formula": "HgZnS2", "space_group": "P-4m2", "property": "point defect", "of": {"defect": "Ni on Zn's site"}, "method": {"name": "HSE06 supercell at one k-point, with the atoms held where r²SCAN left them after a search in PBEsol, and corrected for its size", "program": "VASP 6.6.1, with our DFT code for the band gap and the permittivities, and pydefect 0.10.1 for the correction", "known_error": "Twelve levels of V to Ni in five semiconductors, none an oxide or halide, lay 0.2 eV too near the valence band on average and up to 0.75."}, "notes": ["Charges from +4 to −2 were calculated, in a supercell of 48 atoms whose images lie 10.6 Å apart. There, at one mean-value k-point, away from Γ, VASP relaxed 32 defect structures with PBEsol, and then, with r²SCAN, the best at each charge that the defect held. A relaxation stops, often at its first step in the second functional, once it is predicted to gain under 4 meV more in the first or 8 meV in the second, and that gain is counted. One that runs out of steps may have up to 50 meV left. The size correction (after Kumagai and Oba) uses a static permittivity of 11.9 to 17.4 by axis.", "Where Ni has a partly filled d or f shell, its levels are less sure, since its structures and spins come from semilocal functionals, and a hybrid too can misplace such a shell.", "An electron that might trap itself beside it wasn't sought. Only the nearest neighbours are listed, so longer bonds may be left out."], "caution": "The crystal's structure or ground state is in some doubt; see the notes after the results.", "values": {"host_band_gap_eV": 1.54, "stable_charges": [0], "transition_levels": []}, "structure": {"cell": {"a": 3.963, "c": 5.744}, "sites": [["Hg", "1a", 0, 0, 0], ["Zn", "1c", 0.5, 0.5, 0.5], ["S", "2g", 0, 0.5, 0.28]], "relaxed_in": "r²SCAN", "starting_structure": "a calculated one from the Open Quantum Materials Database"}, "ground_state": {"method": "r²SCAN", "program": "our DFT code", "energy_above_hull_meV_per_atom": 34, "magnetic_order": "none"}, "notes_on_the_results": {"notes": ["VASP then ran HSE06 on six of the defect's structures and on the perfect cell, with the atoms held. Those are the states that were stable in r²SCAN or might become so, with any other spin that lay lowest in PBEsol but that neither of the two could hold, and the hybrid hasn't tested any other charge. The valence-band top is the perfect cell's highest level, moved by r²SCAN's step from its k-point to the true top, and the gap of 1.5 eV is HSE06's by our DFT code. These values leave out spin–orbit coupling, which narrows the ground state's gap by 0.02 eV.", "The defect is neutral at every Fermi level, with no level found in the gap. No positive state was found to be stable in the gap (though the crossing (+1/0) lies only 0.22 eV inside the valence band). No negative state was found to be stable in the gap (though the crossing (0/−1) lies only 0.31 eV inside the conduction band).", "Counting from the valence-band top, the study from r²SCAN's energies, in the same gap, has (+1/0) at 0.32 eV.", "At a charge of 0, with two unpaired electrons and 86% of the atoms' spin on one Ni, it has 4 S at 2.28 to 2.31 Å, where Zn had 4 S at 2.35 Å.", "In HSE06 some of the charge is in a band at a charge of +4, +3 and +2, so those are left out.", "The remaining notes are on the crystal's structure and ground state.", "Learned potentials relaxed some other structures of this formula and put them higher, and DFT didn't calculate them, so one may still be lower.", "Without spin–orbit coupling, a narrow gap in r²SCAN of a compound of Sb, Te, Hg or Tl can be too wide as well as too narrow."]}, "run_times": {"this_property": ["Our DFT code, r²SCAN single point (4 atoms, 96 k-points): 6 s on 4 vCPUs (AMD EPYC).", "Our DFT code, HSE06 single point with band energies (4 atoms, 245 k-points, bands at 2 k-points): 23 s on 16 vCPUs (AMD EPYC).", "Our DFT code, r²SCAN single point with band energies (4 atoms, 216 k-points, bands at 4 k-points): 6 s on 4 vCPUs (AMD EPYC).", "Our DFT code, r²SCAN DFPT Γ-point phonons, permittivity and Born charges with their ground state (4 atoms, 256 k-points, 864-point k-mesh for the density and further k-points of its own for the field's response): 69 s on 4 vCPUs (AMD EPYC).", "pydefect, finite-size charge corrections, 42 runs: 2 to 4 s each on 4 vCPUs, summing to 93 s.", "Its runs, timed or not, include those on the perfect crystal, and the semilocal search for the defect's structures."]}}